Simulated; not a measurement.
{"material": "amorphous SiO₂/largely crystalline HfO₂ with an oxide layer of 75% Lu and 25% Ca", "family": "dipole layers between amorphous silica and largely crystalline hafnia", "design": {"dopant": "Ca", "codopant": "Lu", "share": 75}, "added_cations_1e14_per_cm2": {"Ca": 1.81, "Lu": 5.44}, "method": "Learned potentials made this structure. NEP89 quenched the two films, and PET-MAD relaxed them, and then, with every mass set to 25 u, melted the middle of the stack at 5000 K, held it at 3200 K for 4.5 ps, cooled it to 1400 K in 9 ps and then to 100 K, and relaxed it. r²SCAN at 500 eV (PAW, Γ point, dipole correction) then relaxed it for up to 12 steps, towards 0.12 eV/Å. Atoms tagged 0 stayed where the potentials put them, and those tagged 2 moved as one body. The undoped stacks' and crystalline oxides' values were calculated beforehand in the DFT code, with the same PAW files. A threshold shift is the vacuum step of a blank, which is the same stack with a layer of HfO₂, less this stack's.", "check_against_measurements": "This method missed its check: for six elements, differences between mean shifts were 0.32 V off, where 0.25 was allowed and predicting no change gives 0.44. That supports a large change's direction, and not its size. The other quantities are unchecked. No measured shift was compared for Ca. No measured shift was compared for Lu.", "limits": "There is no silicon channel, gate metal or fixed charge, and the layer was put at the interface by hand. The potentials have no explicit long-range electrostatics. PET-MAD's energies favour large dipoles more than r²SCAN's do, so it probably exaggerates differences between layers. The slab's free faces can set its gap. The melt's height is fixed by an assumed volume for each oxide, which the added thickness mostly repeats.", "note": "This is one small glass. Its step scatters from glass to glass by 0.6 to 1.2 V, depending on the layer, so only the mean of many is a prediction. A state's shares are as the DFT code divides it among the atoms, and another division would give other shares.", "zero_of_the_shifts": "The blank only adds HfO₂ to HfO₂, which should shift nothing, yet its vacuum step lies 0.26 ± 0.05 V from that of the stack with no layer, for an unknown cause. So the zero of these shifts is unsure by about that much, and those from the blank were mostly more negative than the measured ones.", "threshold_shift_of_all_cells_V": {"mean": -0.442, "standard_error": 0.078, "cells": 128, "mean_from_the_stack_with_no_layer": -0.178}, "r2SCAN": {"vacuum_step_hafnia_less_silica_eV": -0.219, "slab_gap_eV": 2.924, "highest_filled_state_shares": {"O": 0.92, "Si": 0.02, "Hf": 0.01, "Lu": 0.05, "Ca": 0.0}, "lowest_empty_state_shares": {"O": 0.52, "Si": 0.48, "Hf": 0.0, "Lu": 0.0, "Ca": 0.0}, "threshold_shift_V": -1.606, "largest_force_left_eV_per_angstrom": 0.103, "dopants": {"Ca": {"effective_coordination_number": 5.33, "oxygen_bond_angstrom": 2.363, "share_of_its_oxygens_on_Si": 0.58, "share_of_its_oxygens_on_Hf": 0.5}, "Lu": {"effective_coordination_number": 4.95, "oxygen_bond_angstrom": 2.195, "share_of_its_oxygens_on_Si": 0.55, "share_of_its_oxygens_on_Hf": 0.45}}, "Si_O_Si_bridges": 39, "oxygens_on_one_Si": 17, "O_O_bonds": 0}, "structure_from_the_learned_potentials": {"cell_angstrom": [10.5, 10.5, 29.0], "elements": "O Si O O O O O O Si Si O O O Si O O O Si O O Si O O O Si Si O Si Si Si Si O O O O O O Si Si O Si O Si O O O O O Si Si O O O Si O O O Si O O Si O Si O O Si Si O O O O O Hf O O O Hf O O O O O O O O O Hf O Hf O O O O O O O Hf O O O O O Hf O Hf O O O Hf O Hf Hf Hf O O O Hf O Hf Hf O O O Hf Hf O Hf O Hf O O Hf O O O Hf O Hf Hf Hf O Hf O O O O O Lu Lu Lu O Lu O O O Lu O O O Lu O Ca Ca", "tags": "1100001100011111010100011011000110001000100101011100010010010101011010002121112222112222121221221112211112122222121211112112212221221111121221111111111111111111111", "positions_angstrom": [[9.941, 3.288, 12.413], [0.764, 1.153, 9.363], [7.84, 9.416, 5.71], [8.157, 5.403, 7.499], [1.144, 0.239, 5.956], [3.814, 4.537, 5.697], [10.055, 8.65, 10.271], [6.967, 0.995, 9.62], [5.002, 1.686, 6.232], [2.759, 5.348, 6.66], [5.724, 2.92, 5.486], [4.444, 3.408, 12.703], [4.978, 0.722, 11.973], [5.37, 2.326, 11.932], [5.758, 1.427, 15.976], [4.348, 8.703, 12.147], [7.448, 3.324, 9.007], [8.277, 5.899, 14.369], [1.737, 1.59, 8.078], [2.519, 8.316, 13.954], [8.158, 5.497, 5.871], [0.932, 2.723, 5.758], [3.029, 6.828, 6.078], [9.427, 4.636, 9.956], [0.865, 8.684, 14.172], [9.995, 9.21, 8.762], [2.008, 8.044, 11.318], [10.473, 3.838, 10.972], [6.322, 9.556, 6.276], [4.019, 7.942, 6.694], [8.679, 4.283, 8.549], [6.261, 9.204, 10.671], [9.375, 4.951, 15.217], [1.177, 5.092, 6.558], [6.14, 9.698, 7.894], [0.122, 8.522, 5.713], [0.734, 9.866, 15.218], [4.744, 5.787, 8.556], [5.435, 4.437, 5.941], [9.903, 0.354, 8.811], [3.121, 7.76, 12.49], [5.652, 0.36, 5.615], [0.051, 3.935, 6.336], [5.102, 5.601, 10.054], [9.838, 3.474, 7.731], [5.107, 2.697, 10.285], [8.956, 8.503, 7.749], [1.345, 0.056, 10.472], [0.826, 9.158, 11.202], [6.187, 2.375, 9.128], [4.578, 7.365, 8.13], [5.369, 8.294, 5.862], [9.338, 4.465, 5.382], [5.576, 9.723, 12.202], [8.583, 6.984, 5.471], [2.973, 9.179, 6.603], [0.498, 2.519, 10.146], [1.333, 9.26, 6.56], [5.412, 1.902, 7.777], [1.182, 4.776, 11.489], [9.041, 8.372, 6.128], [6.553, 9.512, 13.4], [1.845, 1.586, 6.459], [0.325, 9.29, 12.73], [5.596, 4.886, 7.503], [4.433, 0.693, 16.584], [6.436, 10.053, 9.392], [3.397, 1.702, 6.049], [0.416, 7.159, 14.567], [3.217, 5.222, 8.242], [0.969, 8.95, 8.117], [6.674, 5.241, 5.242], [6.399, 7.766, 23.332], [3.784, 9.042, 20.001], [10.355, 6.028, 23.705], [1.689, 7.246, 17.162], [10.143, 7.717, 19.715], [9.101, 2.87, 20.068], [2.297, 9.524, 23.752], [5.102, 9.515, 23.701], [2.616, 4.268, 21.928], [10.396, 4.279, 21.742], [4.719, 0.596, 18.219], [7.668, 0.95, 18.702], [2.298, 6.018, 23.746], [7.872, 0.769, 21.941], [6.398, 0.767, 23.328], [7.544, 9.52, 23.758], [0.617, 4.216, 19.588], [10.402, 0.771, 21.745], [6.906, 4.981, 14.229], [10.348, 2.531, 23.696], [2.621, 0.769, 21.937], [8.951, 6.038, 20.161], [5.152, 7.761, 21.743], [7.874, 7.774, 21.947], [7.846, 9.338, 18.264], [9.29, 7.905, 17.927], [1.199, 9.026, 19.337], [5.145, 4.265, 21.736], [2.292, 2.523, 23.747], [6.448, 9.478, 19.828], [5.86, 1.078, 19.757], [6.289, 5.664, 19.3], [2.835, 3.745, 16.651], [10.404, 7.785, 21.752], [8.864, 1.922, 15.029], [7.868, 4.275, 21.935], [3.736, 6.018, 22.219], [7.539, 2.52, 23.747], [8.986, 6.024, 22.231], [1.148, 4.272, 23.325], [3.415, 7.597, 16.003], [5.151, 0.762, 21.74], [5.04, 7.183, 14.935], [5.101, 6.011, 23.697], [5.478, 7.678, 19.442], [9.909, 1.142, 17.469], [2.525, 7.537, 19.11], [7.897, 4.392, 19.086], [5.097, 2.519, 23.694], [9.179, 9.603, 20.031], [4.666, 3.89, 17.448], [1.154, 7.774, 23.335], [1.148, 0.772, 23.33], [3.875, 6.139, 20.081], [3.737, 9.519, 22.224], [7.544, 6.016, 23.756], [8.981, 2.524, 22.222], [3.218, 5.434, 15.548], [10.354, 9.532, 23.716], [3.732, 2.519, 22.217], [1.009, 2.133, 19.51], [6.404, 3.04, 19.679], [4.0, 2.365, 20.126], [7.687, 1.674, 16.636], [4.136, 7.45, 17.86], [6.394, 4.268, 23.324], [9.812, 1.101, 19.432], [8.99, 9.524, 22.236], [2.622, 7.771, 21.94], [4.669, 4.239, 19.37], [9.947, 4.775, 18.142], [1.114, 6.277, 19.822], [6.545, 8.008, 17.723], [3.477, 6.205, 12.627], [7.686, 3.518, 17.357], [8.205, 3.29, 13.543], [6.541, 8.674, 15.352], [0.484, 5.013, 13.656], [8.149, 7.246, 15.226], [10.144, 6.506, 16.577], [3.034, 1.6, 16.507], [4.258, 9.639, 16.043], [7.734, 10.084, 16.444], [4.778, 5.241, 14.068], [6.912, 2.44, 12.252], [9.012, 5.733, 12.942], [1.273, 3.412, 15.279], [0.389, 1.422, 15.633], [2.335, 4.238, 18.506], [2.641, 0.561, 19.342], [3.382, 4.578, 10.954]]}, "structure_after_r2SCAN": {"cell_angstrom": [10.5, 10.5, 29.0], "elements": "O Si O O O O O O Si Si O O O Si O O O Si O O Si O O O Si Si O Si Si Si Si O O O O O O Si Si O Si O Si O O O O O Si Si O O O Si O O O Si O O Si O Si O O Si Si O O O O O Hf O O O Hf O O O O O O O O O Hf O Hf O O O O O O O Hf O O O O O Hf O Hf O O O Hf O Hf Hf Hf O O O Hf O Hf Hf O O O Hf Hf O Hf O Hf O O Hf O O O Hf O Hf Hf Hf O Hf O O O O O Lu Lu Lu O Lu O O O Lu O O O Lu O Ca Ca", "tags": "1100001100011111010100011011000110001000100101011100010010010101011010002121112222112222121221221112211112122222121211112112212221221111121221111111111111111111111", "positions_angstrom": [[9.839, 3.276, 12.34], [0.744, 1.178, 9.354], [7.84, 9.416, 5.71], [8.157, 5.403, 7.499], [1.144, 0.239, 5.956], [3.814, 4.537, 5.697], [9.994, 8.655, 10.255], [6.928, 1.002, 9.632], [5.002, 1.686, 6.232], [2.759, 5.348, 6.66], [5.724, 2.92, 5.486], [4.257, 3.431, 12.627], [4.762, 0.767, 11.897], [5.199, 2.355, 11.872], [5.343, 1.588, 15.777], [4.192, 8.751, 12.161], [7.448, 3.324, 9.007], [8.068, 5.991, 14.148], [1.737, 1.59, 8.078], [2.291, 8.37, 13.862], [8.158, 5.497, 5.871], [0.932, 2.723, 5.758], [3.029, 6.828, 6.078], [9.413, 4.676, 9.932], [0.644, 8.762, 14.081], [9.995, 9.21, 8.762], [1.885, 8.064, 11.263], [10.427, 3.855, 10.953], [6.322, 9.556, 6.276], [4.019, 7.942, 6.694], [8.679, 4.283, 8.549], [6.083, 9.237, 10.656], [9.122, 5.056, 15.058], [1.177, 5.092, 6.558], [6.14, 9.698, 7.894], [0.122, 8.522, 5.713], [0.502, 9.908, 15.158], [4.744, 5.787, 8.556], [5.435, 4.437, 5.941], [9.903, 0.354, 8.811], [2.973, 7.793, 12.451], [5.652, 0.36, 5.615], [0.051, 3.935, 6.336], [5.089, 5.6, 10.051], [9.838, 3.474, 7.731], [5.022, 2.729, 10.217], [8.956, 8.503, 7.749], [1.319, 0.083, 10.453], [0.746, 9.208, 11.17], [6.17, 2.391, 9.135], [4.578, 7.365, 8.13], [5.369, 8.294, 5.862], [9.338, 4.465, 5.382], [5.397, 9.791, 12.156], [8.583, 6.984, 5.471], [2.973, 9.179, 6.603], [0.492, 2.564, 10.102], [1.333, 9.26, 6.56], [5.412, 1.902, 7.777], [1.111, 4.804, 11.485], [9.041, 8.372, 6.128], [6.395, 9.607, 13.337], [1.845, 1.586, 6.459], [0.174, 9.417, 12.652], [5.596, 4.886, 7.503], [4.052, 0.798, 16.389], [6.381, 10.069, 9.395], [3.397, 1.702, 6.049], [0.155, 7.253, 14.42], [3.217, 5.222, 8.242], [0.969, 8.95, 8.117], [6.674, 5.241, 5.242], [5.888, 7.93, 23.122], [3.319, 9.228, 19.819], [9.844, 6.192, 23.495], [1.314, 7.369, 16.998], [9.69, 7.868, 19.519], [8.64, 3.049, 19.849], [1.786, 9.688, 23.542], [4.591, 9.679, 23.491], [2.105, 4.432, 21.718], [9.885, 4.444, 21.532], [4.331, 0.72, 18.02], [7.238, 1.114, 18.513], [1.787, 6.182, 23.536], [7.361, 0.934, 21.731], [5.887, 0.931, 23.118], [7.033, 9.684, 23.548], [0.149, 4.385, 19.414], [9.892, 0.935, 21.535], [6.685, 5.095, 14.012], [9.837, 2.695, 23.486], [2.111, 0.933, 21.727], [8.475, 6.201, 19.948], [4.642, 7.925, 21.533], [7.363, 7.938, 21.737], [7.422, 9.496, 18.105], [8.873, 8.071, 17.72], [0.738, 9.181, 19.134], [4.634, 4.43, 21.526], [1.781, 2.687, 23.537], [6.005, 9.643, 19.657], [5.419, 1.233, 19.575], [5.819, 5.809, 19.105], [2.422, 3.846, 16.502], [9.893, 7.949, 21.542], [8.53, 2.011, 14.892], [7.357, 4.439, 21.725], [3.225, 6.182, 22.009], [7.028, 2.684, 23.537], [8.475, 6.188, 22.021], [0.637, 4.436, 23.115], [3.062, 7.692, 15.873], [4.64, 0.926, 21.53], [4.734, 7.192, 14.915], [4.59, 6.175, 23.487], [5.053, 7.835, 19.288], [9.522, 1.215, 17.31], [2.08, 7.709, 18.946], [7.434, 4.546, 18.866], [4.586, 2.683, 23.484], [8.719, 9.748, 19.845], [4.248, 4.064, 17.239], [0.643, 7.938, 23.125], [0.638, 0.936, 23.12], [3.406, 6.289, 19.889], [3.226, 9.683, 22.014], [7.033, 6.181, 23.546], [8.471, 2.688, 22.012], [2.737, 5.516, 15.329], [9.843, 9.696, 23.506], [3.221, 2.684, 22.007], [0.553, 2.298, 19.347], [5.947, 3.202, 19.476], [3.534, 2.518, 19.902], [7.278, 1.805, 16.448], [3.729, 7.64, 17.728], [5.883, 4.432, 23.114], [9.366, 1.261, 19.265], [8.479, 9.688, 22.026], [2.112, 7.935, 21.73], [4.214, 4.398, 19.185], [9.504, 4.947, 17.953], [0.658, 6.435, 19.641], [6.159, 8.121, 17.576], [3.35, 6.245, 12.556], [7.259, 3.66, 17.135], [8.048, 3.406, 13.387], [6.246, 8.691, 15.242], [0.362, 5.077, 13.634], [7.901, 7.337, 15.01], [9.773, 6.65, 16.425], [2.631, 1.686, 16.357], [3.904, 9.748, 15.844], [7.309, 10.221, 16.282], [4.542, 5.252, 14.069], [6.74, 2.446, 12.184], [8.856, 5.754, 12.76], [0.913, 3.452, 15.108], [0.039, 1.472, 15.493], [1.881, 4.383, 18.316], [2.198, 0.734, 19.074], [3.286, 4.638, 10.894]]}, "run_times": ["melt and quench of 2 cells with the learned potential PET-MAD, 64 runs (163 atoms): 2,431 to 6,362 s each on 4 vCPUs (AMD EPYC, Intel Xeon).", "r²SCAN relaxation, 128 runs (163 atoms): 152 to 1,458 s each on 16 vCPUs (AMD EPYC, Intel Xeon).", "HSE06 single point, 4 runs (163 atoms): 861 to 1,273 s each on 16 vCPUs (AMD EPYC, Intel Xeon)."]}